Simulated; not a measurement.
{"subject": "A step of wet etching: the Si–B bond of SiH₂(OH)–BH₃⁻, attacked in water by HF₂⁻ with NH₄⁺, with 3 further water molecules", "context": "The cluster is a free molecule that stands for one site of boron-doped silicon, with no lattice to hold it. The etchant is met in buffered HF. Clusters and etchants are crossed systematically, so this needn't be a workable etch, and one step's rate isn't a film's etch rate.", "cluster_smiles": "O[SiH2:1][BH3-:2]", "etchant_smiles": "[F-:3].F.[NH4+]", "numbered_atoms": "1 is the centre, 2 leaves it, and 3 or an atom like it attacks. Protons on N, O, S and halogens are free to move, so the names are of the starting forms.", "total_charge": -1, "method": {"search": "A learned potential (OrbMol-v2), with a correction for the solvent that we fitted to DFT, searched at random for the complexes, intermediates and saddles, with protons passing directly or by way of the other molecules. It kept only paths on which the named etchant breaks the named bond, though a water may bind the centre too, and which leave the cluster's other bonds whole. So an attack by another of the molecules, on another bond or on a capping group may be faster. Most of that search ran on a quicker network that we taught to copy the potential, which then refined the lowest. All structures are closed shells, so no path by way of radicals, or of the solid's own electrons and holes, was searched.", "structures_and_vibrations": "B3LYP-D4 in PySCF, in a C-PCM continuum of water with SMD's radii (but at least 2 Å for metals), then converged the lowest candidates, followed each saddle downhill to both its ends by relaxations in short steps, and gave the vibrations, by differences of its forces. Its basis is def2-SVP on H to F, and def2-TZVP on heavier atoms without the main groups' f functions, with diffuse functions on N, chalcogens and halogens. Every structure, vibration and energy here is from DFT or beyond. ", "energies": "Final energies are single points by PySCF, in the def2-TZVPD basis with density fitting, in SMD's continuum of water at 25 °C, with SMD18's radii for Br and I and at least 2 Å for each metal. Elements past Kr have def2's scalar-relativistic core potentials, and there is no other relativity, no spin–orbit coupling and no counterpoise correction. The second continuum is C-PCM, with 1.2 times the van der Waals radii (1.32 Å for H, and at least 2.4 Å for metals) and no surface tensions. The values in a vacuum are on the same structures. There most ions with two or more negative charges don't bind their last electrons, which only the basis holds in. CCSD(T) is a composite estimate of its basis limit in a vacuum, with ωB97M-V's solvation energy added: Hartree–Fock in quadruple zeta, MP2's correlation extrapolated from triple and quadruple zeta (both by PySCF), and Psi4's DLPNO-CCSD(T) less its local MP2 in triple zeta, with its normal cut-offs, but for a tight one on pairs and looser ones on triples. The bases are jun-cc-pV(n+d)Z for H, B to F and Al to Cl, cc-pwCVnZ for the d block, and aug-cc-pwCVnZ less its highest diffuse shell for the heavier p block, with core potentials from Cu on. The d block's outer cores and the heavier p block's d shells are correlated, and other cores are frozen. On 14 small reactions of ours, the local approximation was 0.014 eV (0.6% of their mean size) from canonical CCSD(T) on average, and at most 0.04 eV (3%), and bound every complex a little too weakly.", "charges_and_bond_orders": "Charges, Wiberg's bond orders (both in intrinsic atomic orbitals) and frontier levels are ωB97M-V's in SMD. Atoms are numbered by their lines in that point's own structure, and angles are in degrees.", "free_energies": "A free energy adds to each method's energy the zero-point and thermal terms of a rigid rotor and harmonic oscillator, with Grimme's free-rotor entropy for soft modes, at 1 mol/L. Each state is the lowest arrangement that was found for it, with no symmetry number or entropy of conformers, so values are for one bond. Changes of conformer and of hydrogen bonds, the moves of protons away from an intermediate's centre or within the reactants' and products' complexes, and a metal's uptake of water are all taken to be fast.", "barriers_and_rates": "The barrier is the largest rise in free energy along the path, from the separate reactants, their complex, or any intermediate that is reached before that rise's top. B3LYP-D4, with estimated thermal terms, judges which minima off the path are so reached. But where such a minimum seemed deep enough to raise the barrier, and its way in lay within about 30 kJ/mol of that top, ωB97M-V at 25 °C settles it for all methods. Every method's barrier is along the path that is lowest by ωB97M-V, which needn't be its own lowest. Rates are Eyring's, with no tunnelling or recrossing. The continuum is that of pure water at 25 °C at every temperature, which is a rough stand-in for a hot or concentrated bath, and its own entropy is counted in the energy. Bringing molecules together costs a gas's entropy here, so a barrier from the separate reactants probably grows too fast with temperature, by roughly 15 kJ/mol in 100 K, and these rates give no reliable activation energy."}, "known_errors": "These calculations missed their check against measurements, in every method. On 31 measured rates of molecules in water, ωB97M-V's barriers are 13 kJ/mol (17%) off on average, which is over a hundredfold in rate. It orders 49 of 53 clearly different pairs of molecules' rates rightly, but its differences are about as far off as the measured ones are large. Against 19 etch rates of Si, Ge and their compounds, each taken as one site's barrier, it's 27 kJ/mol (30%) off, and orders only 16 of 21 clear pairs rightly, so it doesn't predict selectivities. Its 22 activation energies are 30 kJ/mol (51%) too low on average. No molecule tested an oxidation, fluoride's attack on Si, or any bond of Si or Ge but Si–O, and nothing tested HfO₂, ZrO₂, a low-k film or any III–V compound but AlN. In our own tests, three new searches in place of the one, with an earlier and less thorough way of following them up, moved 102 barriers by 4 kJ/mol (6%) on average, 13 of them by over 10, and by at most 26. Converging and vibrating the structures again in a triple-zeta basis on every atom moved 21 smaller cases' barriers by 1.2 kJ/mol (1.4%) on average, and by at most 4. The forces leave out the grid's response. Adding it, on a finer grid, moved 34 structures' free energies by 0.3 kJ/mol on average (0.4% of a typical barrier), and by at most 3.", "separate_reactants": {"about": "The zero of every level is the cluster alone at 1 mol/L, and the etchant together with its waters at 1 mol/L, each in the continuum. That leaves out the coming together of HF₂⁻ and NH₄⁺ from a dilute bath, whose free energy is +11 kJ/mol by ωB97M-V at 1 mol/L, from three waters round each.", "cluster": {"centre": "Si2", "centre's_charge": 0.96, "centre's_neighbours": [{"atoms": "Si2–B1", "group": "BH₃, which leaves", "length_ang": 1.992, "bond_order": 1.02, "charge": -0.78}, {"atoms": "Si2–O3", "group": "OH", "length_ang": 1.71, "bond_order": 0.7, "charge": -0.94, "hydrogen_bonds_accepted": 0, "angle_from_the_leaving_atom": 115}, {"atoms": "Si2–H7", "group": "H", "length_ang": 1.504, "bond_order": 0.9, "charge": -0.21, "angle_from_the_leaving_atom": 117}, {"atoms": "Si2–H8", "group": "H", "length_ang": 1.509, "bond_order": 0.88, "charge": -0.23, "angle_from_the_leaving_atom": 115}], "highest_filled_eV": -8.628, "lowest_empty_eV": 1.025}, "etchant_with_its_waters": {"molecules": "HF₂⁻ + NH₄⁺ + 3 H₂O", "highest_filled_eV": -11.541}}, "mechanism": "direct: no adduct of the new group was found to lie on the path", "lowest_path_found": [{"point": "the reactants' complex", "molecules": "BSiH₆O⁻ + HF₂⁻ + NH₄⁺ + 3 H₂O", "free_energy_at_25_C_kJ_per_mol": {"ωB97M-V": 22.9, "PBE0-D3(BJ)": 16.8, "r²SCAN-D4": 17.2, "LC-ωPBE-D3(BJ)": 23.4, "CCSD(T)": 22.8, "ωB97M-V in C-PCM": 18.4}, "energy_without_thermal_terms_by_ωB97M-V_kJ_per_mol": -36.3, "centre": "Si2", "centre's_charge": 0.95, "centre's_neighbours": [{"atoms": "Si2–B3", "group": "BH₃, which leaves", "length_ang": 1.995, "bond_order": 1.02, "charge": -0.79}, {"atoms": "Si2–O1", "group": "OH", "length_ang": 1.706, "bond_order": 0.69, "charge": -0.9, "hydrogen_bonds_accepted": 1, "angle_from_the_leaving_atom": 116}, {"atoms": "Si2–H11", "group": "H", "length_ang": 1.509, "bond_order": 0.89, "charge": -0.22, "angle_from_the_leaving_atom": 114}, {"atoms": "Si2–H12", "group": "H", "length_ang": 1.502, "bond_order": 0.91, "charge": -0.2, "angle_from_the_leaving_atom": 116}]}, {"point": "saddle 1", "what": "Between the two ends of its descents, H16 moves from F5 to B3.", "unstable_mode_per_cm": "609i", "that_mode_mostly_changes": ["F5–H16", "B3–H16"], "free_energy_at_25_C_kJ_per_mol": {"ωB97M-V": 93.1, "PBE0-D3(BJ)": 83.4, "r²SCAN-D4": 74.5, "LC-ωPBE-D3(BJ)": 87.5, "CCSD(T)": 96.1, "ωB97M-V in C-PCM": 93.5}, "energy_without_thermal_terms_by_ωB97M-V_kJ_per_mol": 38.4, "centre": "Si2", "centre's_charge": 1.0, "centre's_neighbours": [{"atoms": "Si2–B3", "group": "BH₃, which leaves", "length_ang": 2.002, "bond_order": 0.94, "charge": -0.6}, {"atoms": "Si2–O1", "group": "OH", "length_ang": 1.674, "bond_order": 0.73, "charge": -0.92, "hydrogen_bonds_accepted": 1, "angle_from_the_leaving_atom": 115}, {"atoms": "Si2–H11", "group": "H", "length_ang": 1.499, "bond_order": 0.89, "charge": -0.2, "angle_from_the_leaving_atom": 107}, {"atoms": "Si2–H12", "group": "H", "length_ang": 1.492, "bond_order": 0.91, "charge": -0.19, "angle_from_the_leaving_atom": 116}], "other_changing_bonds": [{"atoms": "B3–H16", "length_ang": 1.475, "bond_order": 0.35}, {"atoms": "F5–H16", "length_ang": 1.502, "bond_order": 0.15}]}, {"point": "intermediate 1", "what": "an intermediate with the bond whole", "molecules": "BSiH₇O + 2 F⁻ + NH₄⁺ + 3 H₂O", "free_energy_at_25_C_kJ_per_mol": {"ωB97M-V": 39.5, "PBE0-D3(BJ)": 38.9, "r²SCAN-D4": 29.7, "LC-ωPBE-D3(BJ)": 39.8, "CCSD(T)": 40.0, "ωB97M-V in C-PCM": 45.3}, "energy_without_thermal_terms_by_ωB97M-V_kJ_per_mol": -26.3, "centre": "Si2", "centre's_charge": 1.25, "centre's_neighbours": [{"atoms": "Si2–B3", "group": "BH₄, which leaves", "length_ang": 2.259, "bond_order": 0.34, "charge": -0.36}, {"atoms": "Si2–O1", "group": "OH", "length_ang": 1.631, "bond_order": 0.82, "charge": -0.95, "hydrogen_bonds_accepted": 0, "angle_from_the_leaving_atom": 126}, {"atoms": "Si2–H11", "group": "H", "length_ang": 1.47, "bond_order": 0.91, "charge": -0.15, "angle_from_the_leaving_atom": 99}, {"atoms": "Si2–H12", "group": "H", "length_ang": 1.471, "bond_order": 0.88, "charge": -0.18, "angle_from_the_leaving_atom": 98}]}, {"point": "held point 1", "what": "No lower saddle was found for this part, in which Si2–F4 forms and Si2–B3 breaks. In its place this is the structure relaxed with Si2–F4 held apart, from which DFT falls to the bonded side when it's let go.", "force_left_on_that_bond_eV_per_ang": 0.04, "free_energy_at_25_C_kJ_per_mol": {"ωB97M-V": 50.2, "PBE0-D3(BJ)": 53.2, "r²SCAN-D4": 43.7, "LC-ωPBE-D3(BJ)": 49.6, "CCSD(T)": 51.6, "ωB97M-V in C-PCM": 51.5}, "energy_without_thermal_terms_by_ωB97M-V_kJ_per_mol": -6.1, "centre": "Si2", "centre's_charge": 1.24, "centre's_neighbours": [{"atoms": "Si2–B3", "group": "BH₄, which leaves", "length_ang": 2.28, "bond_order": 0.33, "charge": -0.34}, {"atoms": "Si2–O1", "group": "OH", "length_ang": 1.632, "bond_order": 0.82, "charge": -0.94, "hydrogen_bonds_accepted": 0, "angle_from_the_leaving_atom": 126}, {"atoms": "Si2–F4", "group": "F", "length_ang": 3.279, "bond_order": 0.03, "charge": -0.75, "hydrogen_bonds_accepted": 2, "angle_from_the_leaving_atom": 149}, {"atoms": "Si2–H11", "group": "H", "length_ang": 1.468, "bond_order": 0.89, "charge": -0.17, "angle_from_the_leaving_atom": 96}, {"atoms": "Si2–H12", "group": "H", "length_ang": 1.466, "bond_order": 0.91, "charge": -0.15, "angle_from_the_leaving_atom": 97}]}, {"point": "the products' complex", "molecules": "SiH₃OF₂⁻ + BH₄⁻ + NH₄⁺ + 3 H₂O", "free_energy_at_25_C_kJ_per_mol": {"ωB97M-V": -100.2, "PBE0-D3(BJ)": -79.9, "r²SCAN-D4": -96.2, "LC-ωPBE-D3(BJ)": -84.5, "CCSD(T)": -98.2, "ωB97M-V in C-PCM": -99.5}, "energy_without_thermal_terms_by_ωB97M-V_kJ_per_mol": -164.9, "centre": "Si2", "centre's_charge": 1.43, "centre's_neighbours": [{"atoms": "Si2–B3", "group": "BH₄, which leaves", "length_ang": 4.659, "bond_order": 0, "charge": -0.57}, {"atoms": "Si2–O1", "group": "OH", "length_ang": 1.685, "bond_order": 0.69, "charge": -0.89, "hydrogen_bonds_accepted": 1}, {"atoms": "Si2–F4", "group": "F", "length_ang": 1.765, "bond_order": 0.43, "charge": -0.65, "hydrogen_bonds_accepted": 1}, {"atoms": "Si2–F5", "group": "F", "length_ang": 1.774, "bond_order": 0.43, "charge": -0.65, "hydrogen_bonds_accepted": 1}, {"atoms": "Si2–H11", "group": "H", "length_ang": 1.484, "bond_order": 0.84, "charge": -0.25}, {"atoms": "Si2–H12", "group": "H", "length_ang": 1.482, "bond_order": 0.86, "charge": -0.24}]}], "barrier": {"at_25_C_kJ_per_mol": {"ωB97M-V": 93.1, "PBE0-D3(BJ)": 83.4, "r²SCAN-D4": 74.5, "LC-ωPBE-D3(BJ)": 87.5, "CCSD(T)": 96.1, "ωB97M-V in C-PCM": 93.5}, "range_over_the_methods_kJ_per_mol": 21.6, "that_range_as_percent_of_ωB97M-V's_barrier": 23, "by_ωB97M-V_it_runs": "from the separate reactants to saddle 1", "its_parts_by_ωB97M-V_kJ_per_mol": {"energy_in_a_vacuum": -13.7, "the_continuum": 52.1, "zero_point_energy": 3.4, "thermal_enthalpy": -2.4, "minus_T_times_entropy": 53.7}, "the_same_rise_by_the_structures'_B3LYP-D4_kJ_per_mol": 77.9}, "rates": [{"celsius": 25, "barrier_by_ωB97M-V_kJ_per_mol": 93.1, "log10_of_the_rate_per_second_with_1_mol_per_L_of_etchant_with_its_parts_together": {"ωB97M-V": -3.5, "PBE0-D3(BJ)": -1.8, "r²SCAN-D4": -0.3, "LC-ωPBE-D3(BJ)": -2.5, "CCSD(T)": -4.0, "ωB97M-V in C-PCM": -3.6}}, {"celsius": 80, "barrier_by_ωB97M-V_kJ_per_mol": 103.3, "log10_of_the_rate_per_second_with_1_mol_per_L_of_etchant_with_its_parts_together": {"ωB97M-V": -2.4, "PBE0-D3(BJ)": -1.0, "r²SCAN-D4": 0.3, "LC-ωPBE-D3(BJ)": -1.6, "CCSD(T)": -2.9, "ωB97M-V in C-PCM": -2.5}}], "net_reaction": {"about": "That bond's reaction with the neutral reagent, between separate molecules in the continuum with no explicit water, each at 1 mol/L but for water, which is pure. Against eight measured equilibria, ωB97M-V's net reactions are 28 kJ/mol (109%) too favourable for the four in which HF replaces a borate's OH, and 6 (47%) off on average for the rest. Against the NBS tables (Wagman et al., J. Phys. Chem. Ref. Data 11, Suppl. 2, 1982), ωB97M-V in SMD hydrates a lone HF 14 kJ/mol (43%) too weakly, and a water 4 kJ/mol (16%) too strongly, which by itself makes the side with HF too high.", "smiles": "F + [BH3-][SiH2]O >> O[SiH2]F + [BH4-]", "free_energy_at_25_C_kJ_per_mol": {"ωB97M-V": -135.4, "PBE0-D3(BJ)": -119.8, "r²SCAN-D4": -135.1, "LC-ωPBE-D3(BJ)": -126.3, "CCSD(T)": -134.0, "ωB97M-V in C-PCM": -132.2}, "energy_without_thermal_terms_by_ωB97M-V_kJ_per_mol": -133.1}, "starts_in_the_search": 9115, "series": ["SiH₂(OH) bound to a dopant, in which what changes is the group that leaves", "SiH₂(OH)–BH₃⁻ with each etchant"], "structures_ang": {"the separate cluster": ["B 1.036 -0.661 -0.185", "Si -0.645 0.398 -0.329", "O -1.423 0.702 1.164", "H 1.518 -0.784 -1.320", "H 0.787 -1.776 0.290", "H 1.832 -0.053 0.545", "H -1.763 -0.203 -1.136", "H -0.500 1.759 -0.964", "H -0.841 0.617 1.934"], "the reactants' complex": ["O 0.391 -1.778 -0.847", "Si 1.873 -1.276 -1.528", "B 2.188 0.692 -1.614", "F -1.877 -0.780 -1.973", "F -2.664 0.709 -0.401", "N -0.304 1.991 0.175", "O -0.153 -1.579 1.833", "O 0.751 0.870 2.543", "O -2.791 -0.720 1.846", "H -0.414 -1.410 -1.272", "H 1.941 -1.978 -2.863", "H 2.845 -2.058 -0.691", "H 1.209 1.244 -2.136", "H 2.369 1.138 -0.476", "H 3.192 0.893 -2.309", "H -2.259 -0.090 -1.260", "H -1.228 1.547 -0.027", "H -0.407 3.010 0.200", "H 0.374 1.735 -0.565", "H 0.069 1.647 1.091", "H 0.067 -1.669 0.873", "H -1.113 -1.353 1.848", "H 0.495 -0.066 2.319", "H 1.719 0.886 2.495", "H -3.460 -1.411 1.727", "H -2.813 -0.192 1.011"], "saddle 1": ["O 1.598 -0.030 -0.462", "Si 1.146 0.891 -1.785", "B -0.411 0.163 -2.811", "F 1.751 1.066 1.810", "F -1.663 1.032 -0.299", "N -1.387 -1.134 1.230", "O -0.407 2.605 1.454", "O 0.601 -2.539 -0.284", "O 0.317 -0.380 3.384", "H 1.673 0.417 0.444", "H 2.314 0.886 -2.724", "H 1.019 2.307 -1.333", "H -0.571 0.846 -3.807", "H -0.251 -1.028 -3.011", "H -1.636 0.120 -2.389", "H -1.246 0.526 -1.650", "H -2.275 -1.572 1.489", "H -0.810 -1.795 0.672", "H -1.558 -0.269 0.650", "H -0.847 -0.884 2.089", "H 0.420 2.089 1.612", "H -0.891 2.066 0.784", "H 1.021 -1.644 -0.380", "H 0.316 -2.773 -1.180", "H 0.932 0.164 2.809", "H 0.847 -1.130 3.690"], "intermediate 1": ["O -0.313 -1.789 -2.118", "Si -1.199 -0.420 -2.096", "B -0.386 1.687 -2.094", "F 1.112 0.560 2.589", "F 1.201 -2.253 -0.205", "N 2.286 0.145 0.281", "O -2.371 -0.780 2.037", "O -1.034 1.687 1.654", "O 0.180 -1.915 2.240", "H 0.300 -2.009 -1.325", "H -1.925 -0.373 -3.373", "H -2.003 -0.325 -0.867", "H -1.609 1.595 -2.129", "H -0.002 2.168 -1.049", "H 0.067 2.120 -3.131", "H 0.145 0.513 -2.034", "H 3.309 0.144 0.325", "H 1.983 0.834 -0.414", "H 1.872 0.387 1.232", "H 1.931 -0.812 0.010", "H -2.040 0.128 1.862", "H -1.536 -1.299 2.097", "H -0.852 1.843 0.714", "H -0.190 1.290 2.014", "H 0.525 -2.108 1.334", "H 0.546 -1.017 2.446"], "held point 1": ["O -0.102 -0.236 -1.687", "Si -0.302 1.210 -0.956", "B 0.724 3.158 -1.546", "F -2.357 -0.378 1.044", "F 1.885 -1.672 -1.171", "N -0.391 -1.929 1.631", "O 0.403 -3.719 -0.517", "O -2.636 2.026 1.882", "O 2.284 -0.843 1.271", "H 2.341 0.123 1.241", "H 0.181 1.186 0.430", "H -1.676 1.641 -1.233", "H 1.860 3.352 -1.165", "H -0.086 3.261 -0.633", "H 0.345 3.718 -2.554", "H 0.792 1.929 -1.937", "H 0.721 -0.803 -1.492", "H -0.284 -2.662 0.903", "H -0.560 -2.375 2.537", "H -1.209 -1.269 1.387", "H 0.991 -2.978 -0.831", "H -0.239 -3.852 -1.230", "H -2.868 2.559 1.108", "H -2.528 1.091 1.531", "H 2.200 -1.127 0.319", "H 0.509 -1.411 1.666"], "the products' complex": ["O -1.063 -1.080 -0.194", "Si -0.401 -1.933 1.100", "B -2.435 2.017 -0.301", "F 0.310 -3.076 -0.042", "F -1.089 -0.804 2.282", "N 1.061 0.084 -1.654", "O 2.449 -2.425 -1.570", "O -0.197 1.759 2.063", "O 2.003 1.729 0.439", "H -1.613 -0.302 0.033", "H 0.962 -1.557 1.554", "H -1.181 -3.035 1.713", "H -3.411 2.457 -0.921", "H -2.751 0.949 0.249", "H -1.482 1.838 -1.068", "H -2.117 2.842 0.574", "H 0.168 -0.291 -1.269", "H 0.895 0.578 -2.535", "H 1.472 0.732 -0.942", "H 1.697 -0.726 -1.804", "H 1.697 -2.764 -1.035", "H 2.465 -2.981 -2.364", "H -0.896 2.128 1.481", "H -0.494 0.836 2.219", "H 2.720 1.297 0.929", "H 1.230 1.727 1.062"]}, "run_times": ["search by a learned potential (OrbMol-v2) plus a model of solvation (26 atoms): 706 s on 32 vCPUs (AMD EPYC).", "convergence of saddles, with the descents to their ends, by B3LYP-D4 in C-PCM water, in PySCF, 2 runs (26 atoms): 506 to 572 s each on 8 vCPUs (AMD EPYC).", "relaxation of the lowest candidates by B3LYP-D4 in C-PCM water, in PySCF, 3 runs (26 atoms): 387 to 442 s each on 8 vCPUs (AMD EPYC).", "vibrations by B3LYP-D4 in C-PCM water, in PySCF, 6 runs (17 to 26 atoms): 161 to 861 s each on 16 vCPUs (AMD EPYC, Intel Xeon).", "search by a learned potential (OrbMol-v2) plus a model of solvation, 4 runs (2 to 9 atoms): 11 to 99 s each on 4 vCPUs (AMD EPYC, Intel Xeon).", "relaxation of the lowest candidates by B3LYP-D4 in C-PCM water, in PySCF, 5 runs (2 to 17 atoms): 12 to 150 s each on 4 vCPUs (AMD EPYC, Intel Xeon).", "vibrations by B3LYP-D4 in C-PCM water, in PySCF, 4 runs (2 to 9 atoms): 7 to 77 s each on 4 vCPUs (AMD EPYC).", "search by a learned potential (OrbMol-v2) plus a model of solvation (17 atoms): 483 s on 16 vCPUs (AMD EPYC).", "def2-TZVPD single points in PySCF, in four functionals in SMD water, and in ωB97M-V also in C-PCM and a vacuum, 10 runs (2 to 26 atoms): 11 to 620 s each on 4 vCPUs (AMD EPYC, Intel Xeon)."]}